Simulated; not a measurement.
{"conductor": "Ir (fcc)", "boundary": "Σ31 (651)[-111] symmetric tilt boundary", "disorientation_deg": 17.9, "series": ["The resistance of grain boundaries in Ir (fcc): symmetric tilt about [-111]", "The resistance of the Σ31 (651)[-111] symmetric tilt boundary in cubic conductors"], "method": "Landauer transmission at zero bias between two semi-infinite perfect crystals, from plane-wave PAW DFT in our DFT code, in r²SCAN, PBEsol and LAK (the meta-GGA of Lebeda, Aschebrock and Kümmel), all on one structure. The junction's potential comes from a slab of 222 atoms, with about 15 Å or more of each crystal, k-points that span 38 Å or more, a Gaussian smearing of 0.1 eV and no search for lower electronic states. Each crystal's potential comes from a bulk run of its own. The plane waves fade out smoothly around 570 eV in r²SCAN, 330 eV in PBEsol and 570 eV in LAK. The conductance per area, G, is averaged over the electrons' energies at 300 K, with the atoms at rest, and is summed over 283 inequivalent k-points in r²SCAN, which the program refined. With G₁ and G₂ the perfect crystals' ballistic conductances, the specific resistance is 1/G − (1/G₁ + 1/G₂)/2, a formula that takes the arriving electrons' directions to be randomised. 1 fΩ m² is 10⁻¹⁵ Ω m². In r²SCAN, PBEsol and LAK we left out the program's second self-consistent run, at 300 K and on refined k-points.", "structure_found_by": "The clean boundary is flat, ordered and at 0 K. 809 trials on interatomic potentials, ranked by the learned potential PET-MAD, proposed its forms. r²SCAN relaxed the best in a periodic bicrystal, whose boundaries are about 12 Å apart, and this is the lowest that ended soundly, or the simplest that ties with it. It was then set between two perfect crystals at r²SCAN's lattice, which were held at the offset of that bicrystal's grains, and r²SCAN relaxed the 25 Å between them again, in a slab with about 7 Å or more of each.", "tests": "On 15 ordered grain boundaries in 11 conductors, 25 Å of each crystal in the slab changed the resistance by at most 0.5%. Relaxing a region about 10 Å thicker around each of those boundaries changed its resistance by at most 2%. As a second code, SIESTA with TBtrans repeated 200 of our smaller ordered boundaries in PBEsol, on the same structures and by the same formula. Of those, 95 had a guest, and 183 were drawn at random. It gave no result on 2 more. Our DFT code's whole resistance differed from SIESTA's by a median 1.3%, and by at most 20%.", "lab_check": "This method missed its lab check. As a share of what measured polycrystals show for each boundary crossed, which is itself uncertain by up to twofold, the median resistance of clean coincidence boundaries was about 90% in Al, 20% in Cu and 20% in Ni. Against less certain measurements it was about 50% in Au and 80% in Mo. Aluminium's coherent twin resisted 9 times as much as in its one measurement, in each of two programs. Earlier studies by this method missed too, as real boundaries in bulk metals resisted more than the calculated ones.", "doubts": ["Some of these results are doubtful; see the notes after them."], "results": {"r²SCAN": {"specific_resistance_fOhm_m2": 0.517, "conductance_per_fOhm_m2": 0.9867, "perfect_crystal's_ballistic_conductance_per_fOhm_m2": 2.02, "percent_of_channels_reflected": 51.0, "program's_estimate_of_the_k_sum's_error_in_the_conductance_percent": 0.8}, "PBEsol": {"specific_resistance_fOhm_m2": 0.508, "conductance_per_fOhm_m2": 0.9996, "perfect_crystal's_ballistic_conductance_per_fOhm_m2": 2.03, "percent_of_channels_reflected": 50.8, "program's_estimate_of_the_k_sum's_error_in_the_conductance_percent": 0.9}, "LAK": {"specific_resistance_fOhm_m2": 0.541, "conductance_per_fOhm_m2": 0.9567, "perfect_crystal's_ballistic_conductance_per_fOhm_m2": 1.98, "percent_of_channels_reflected": 51.7, "program's_estimate_of_the_k_sum's_error_in_the_conductance_percent": 0.8}, "PBEsol+SOC": {"no_result": "It passed its time limit."}}, "range_across_methods_as_percent_of_their_mean": 6.3, "resistivity_that_one_such_boundary_across_a_line_every_10_nm_would_add_uOhm_cm": {"r²SCAN": 5.17, "PBEsol": 5.08, "LAK": 5.41}, "copper_calculated_likewise": {"boundary": "Σ31 (651)[-111] symmetric tilt boundary", "specific_resistance_fOhm_m2": {"r²SCAN": 0.0933, "PBEsol": 0.0928, "LAK": 0.0949}, "this_boundary's_over_that": {"r²SCAN": 5.5, "PBEsol": 5.5, "LAK": 5.7}}, "the_boundary": {"about": "In r²SCAN, for the clean boundary in the periodic bicrystal. A bond joins atoms within 3.28 Å. An atom is disturbed if its neighbours lie, as a root mean square, over a tenth of the shortest bond from their places in either grain.", "lattice_constants_A": [3.845, 3.845, 3.845], "energy_J_m2": 1.796, "excess_volume_A3_per_A2": 0.33, "repeat's_area_A2": 58.2, "the_boundary's_plane_is": "a mirror", "disturbed_atoms_per_nm2": 30.9, "net_bonds_missing_per_nm2": 15.5, "shortest_distances_A": {"bicrystal": {"Ir–Ir": 2.47}, "bulk": {"Ir–Ir": 2.72}}}, "its_electrons": {"method": "r²SCAN", "percent_reflected_at_0.15_eV_below_the_Fermi_level_at_it_and_0.15_eV_above": [52, 51, 50], "least_and_most_Bader_charge_e": {"between_the_crystals": {"Ir": [-0.04, 0.03]}, "in_the_lower_crystal": {"Ir": 0.0}}}, "structure": {"repeat_in_the_plane_A": [[6.6597, 0.0, 0.0], [-2.2199, 8.7398, 0.0]], "lower_crystal": {"fills_the_heights_below_A": -0.081, "vectors_A": [[-6.6597, 0.0, 0.0], [2.2199, -8.7398, 0.0], [-2.2199, 1.5506, 0.2442]], "atoms_A": [["Ir", 0.0, 0.0, 6.145]]}, "atoms_between_A": [["Ir", 4.438, 4.933, 0.039], ["Ir", 2.215, 6.484, 0.275], ["Ir", -0.003, 8.037, 0.519], ["Ir", -0.003, 0.849, 0.767], ["Ir", 4.435, 2.398, 1.028], ["Ir", 2.217, 3.946, 1.267], ["Ir", -0.004, 5.494, 1.502], ["Ir", 4.435, 7.048, 1.738], ["Ir", 2.221, 8.603, 1.979], ["Ir", 2.218, 1.409, 2.236], ["Ir", -0.001, 2.956, 2.485], ["Ir", 4.437, 4.507, 2.724], ["Ir", 2.217, 6.057, 2.953], ["Ir", 0.002, 7.61, 3.19], ["Ir", 0.002, 0.42, 3.464], ["Ir", 4.441, 1.967, 3.726], ["Ir", 2.217, 3.515, 3.966], ["Ir", -0.007, 5.066, 4.185], ["Ir", 4.437, 6.62, 4.408], ["Ir", 2.219, 8.175, 4.648], ["Ir", 2.224, 0.98, 4.93], ["Ir", 0.002, 2.531, 5.191], ["Ir", 4.432, 4.081, 5.416], ["Ir", 2.212, 5.642, 5.627], ["Ir", -0.004, 7.192, 5.85], ["Ir", 0.001, 0.002, 6.135], ["Ir", 4.445, 1.557, 6.42], ["Ir", 2.217, 3.093, 6.651], ["Ir", -0.007, 4.646, 6.858], ["Ir", 4.438, 6.21, 7.073], ["Ir", 2.23, 7.766, 7.305], ["Ir", 2.226, 0.573, 7.621], ["Ir", 0.0, 2.105, 7.909], ["Ir", 4.444, 3.651, 8.112], ["Ir", 2.216, 5.207, 8.291], ["Ir", -0.025, 6.787, 8.491], ["Ir", 4.432, 8.319, 8.834], ["Ir", 4.448, 1.118, 9.174], ["Ir", 2.234, 2.66, 9.36], ["Ir", 0.002, 4.199, 9.564], ["Ir", 4.438, 5.778, 9.699], ["Ir", 2.176, 7.33, 9.866], ["Ir", 2.21, 0.158, 10.318], ["Ir", 0.026, 1.679, 10.62], ["Ir", 4.419, 3.216, 10.889], ["Ir", 2.227, 4.808, 10.963], ["Ir", 0.009, 6.378, 11.056], ["Ir", -1.7, 8.344, 12.29], ["Ir", 4.687, 0.948, 12.29], ["Ir", 2.215, 2.061, 12.29], ["Ir", 0.048, 3.899, 12.29], ["Ir", 4.51, 5.493, 12.29], ["Ir", 2.603, 7.147, 12.29], ["Ir", 0.009, 6.378, 13.524], ["Ir", 2.227, 4.808, 13.617], ["Ir", 4.419, 3.216, 13.692], ["Ir", 0.026, 1.679, 13.961], ["Ir", 2.21, 0.158, 14.262], ["Ir", 2.176, 7.33, 14.714], ["Ir", 4.438, 5.778, 14.882], ["Ir", 0.002, 4.199, 15.017], ["Ir", 2.234, 2.66, 15.221], ["Ir", 4.448, 1.118, 15.406], ["Ir", 4.432, 8.319, 15.747], ["Ir", -0.025, 6.787, 16.09], ["Ir", 2.216, 5.207, 16.289], ["Ir", 4.444, 3.651, 16.468], ["Ir", 0.0, 2.105, 16.672], ["Ir", 2.226, 0.573, 16.959], ["Ir", 2.23, 7.766, 17.276], ["Ir", 4.438, 6.21, 17.507], ["Ir", -0.007, 4.646, 17.723], ["Ir", 2.217, 3.093, 17.929], ["Ir", 4.445, 1.557, 18.161], ["Ir", 0.001, 0.002, 18.446], ["Ir", -0.004, 7.192, 18.73], ["Ir", 2.212, 5.642, 18.954], ["Ir", 4.432, 4.081, 19.164], ["Ir", 0.002, 2.531, 19.39], ["Ir", 2.224, 0.98, 19.651], ["Ir", 2.219, 8.175, 19.933], ["Ir", 4.437, 6.62, 20.172], ["Ir", -0.007, 5.066, 20.395], ["Ir", 2.217, 3.515, 20.614], ["Ir", 4.441, 1.967, 20.855], ["Ir", 0.002, 0.42, 21.116], ["Ir", 0.002, 7.61, 21.39], ["Ir", 2.217, 6.057, 21.628], ["Ir", 4.437, 4.507, 21.856], ["Ir", -0.001, 2.956, 22.095], ["Ir", 2.218, 1.409, 22.344], ["Ir", 2.221, 8.603, 22.602], ["Ir", 4.435, 7.048, 22.842], ["Ir", -0.004, 5.494, 23.079], ["Ir", 2.217, 3.946, 23.314], ["Ir", 4.435, 2.398, 23.553], ["Ir", -0.003, 0.849, 23.814], ["Ir", -0.003, 8.037, 24.061], ["Ir", 2.215, 6.484, 24.306], ["Ir", 4.438, 4.933, 24.542]], "upper_crystal": {"fills_the_heights_above_A": 24.661, "vectors_A": [[6.6597, 0.0, 0.0], [-2.2199, 8.7398, 0.0], [2.2199, -1.5506, 0.2442]], "atoms_A": [["Ir", 0.0, 0.0, 18.435]]}}, "notes_on_the_results": {"doubts": ["In the transmission's longer slab r²SCAN leaves a force of 0.13 eV/Å on a relaxed atom."]}, "run_times": ["r²SCAN relaxation between two leads, in our DFT code (158 atoms): 28 s on one H200.", "r²SCAN transmission in our DFT code (222 atoms): 6,481 s on 32 vCPUs (AMD EPYC).", "PBEsol transmission in our DFT code (222 atoms): 2,322 s on 32 vCPUs (AMD EPYC).", "LAK transmission in our DFT code (222 atoms): 2,986 s on 32 vCPUs (AMD EPYC).", "PBEsol+SOC transmission in our DFT code, in which at least one calculation stopped for want of memory: 461 s on 32 vCPUs (Intel Xeon).", "transmission in our DFT code, with no result as it passed its time limit: 36,004 s on 32 vCPUs (Intel Xeon)."]}